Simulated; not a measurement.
{"formula": "ZrMoGe", "space_group": "Pnma", "property": "relaxed structure and formation energy", "method": {"name": "r²SCAN", "program": "dft", "known_error": "On alloys and other crystals with few anions or none in our tests, it missed measured formation enthalpies by 0.05 eV per atom and volumes by 1.5% on average. Its competing phases and elements may have used one too. Put on one zero, their energies agreed within 0.13 meV per atom in nine of ten, but about one magnetic run in fifty ended in another state."}, "notes": ["A learned potential took the relaxation's first steps, and DFT finished it. No distortion of lower symmetry was looked for, except any that an order of spins or orbitals brings, so the crystal may be unstable against one.", "The hull is built from a list of measured and predicted phases of these elements, in the same method. Most of those were relaxed by a learned potential and then loosely by DFT, which in a few left the potential's cell as it was.", "In our tests the cohesive energies of 22 transition metals missed by 0.4 eV per atom on average, and a compound carries its elements' errors in proportion.", "The states at the Fermi level are averaged over about 0.1 eV.", "The formation energy is relative to ω-Zr (lower in r²SCAN than its usual form), bcc Mo and diamond Ge.", "Our list of phases has no other structure of this formula, so none was compared."], "structure": {"cell": {"a": 7.028, "b": 3.574, "c": 8.343}, "sites": [["Zr", "4c", 0.0485, 0.25, 0.1676], ["Mo", "4c", 0.1277, 0.25, 0.5598], ["Ge", "4c", 0.2509, 0.25, 0.8615]], "relaxed_in": "r²SCAN", "before_relaxation": {"source": "a calculated one from the Materials Project", "space_group": "Pnma", "cell": {"a": 7.072, "b": 3.596, "c": 8.359}, "sites": [["Zr", "4c", 0.0466, 0.25, 0.1677], ["Mo", "4c", 0.1281, 0.25, 0.56], ["Ge", "4c", 0.2524, 0.25, 0.8605]]}}, "values": {"formation_energy_eV_per_atom": -0.648, "energy_above_hull_meV_per_atom": 0, "cohesive_energy_eV_per_atom": 5.72, "band_gap_eV": 0.0, "states_at_fermi_level_per_eV_per_atom": 0.4, "unenhanced_sommerfeld_coefficient_mJ_per_K2_per_mol_of_atoms": 0.95, "density_g_per_cm3": 8.23, "volume_Å3_per_atom": 17.46, "magnetic_order": "none", "dimensions_of_bonding": 3, "is_polar": false, "nearest_neighbours_Å": {"Mo–Ge": 2.58, "Zr–Ge": 2.77}, "neighbours": {"Zr": "5 Ge (2 at 2.77, 2 at 2.79 and 1 at 2.92 Å), 6 Mo at 3.03 to 3.51 Å and 4 Zr (2 at 3.39 and 2 at 3.57 Å)", "Mo": "4 Ge (2 at 2.58, 1 at 2.66 and 1 at 2.73 Å), 2 Mo at 2.72 Å and 6 Zr at 3.03 to 3.51 Å", "Ge": "4 Mo (2 at 2.58, 1 at 2.66 and 1 at 2.73 Å) and 5 Zr (2 at 2.77, 2 at 2.79 and 1 at 2.92 Å)"}, "shortest_distances_of_other_pairs_Å": {"Ge–Ge": 3.57}, "lowest_mixture_of_other_formulas": [{"formula": "Zr4MoGe4", "space_group": "P4_12_12", "share_of_atoms": 0.75, "formation_energy_eV_per_atom": -0.823, "structure_is_by_analogy": true}, {"formula": "Mo", "share_of_atoms": 0.25}], "energy_above_that_mixture_meV_per_atom": -31}, "notes_on_the_results": {"notes": ["The relaxed crystal is itself among the listed phases, one from the Materials Project, and the Materials Project or the COD lists a sample in its space group.", "No lower state came from starting with parallel spins."]}, "run_times": {"relaxation_and_ground_state": ["r²SCAN single point, 4 runs (12 atoms): from 13 s (168 k-points, spin-polarised, light settings) to 38 s (400 k-points) on 4 vCPUs, summing to 84 s.", "r²SCAN single point (12 atoms, 168 k-points, spin-polarised, light settings): 20 s on 16 vCPUs (Intel Xeon).", "r²SCAN relaxation (12 atoms, 192 k-points, 7 steps): 14 s on 16 vCPUs (Intel Xeon).", "r²SCAN relaxation (12 atoms, 400 k-points, 5 steps): 4 s on one H100 GPU.", "r²SCAN single point with band energies (12 atoms, 216 k-points, bands at 210 k-points): 41 s on 4 vCPUs (Intel Xeon 6975P-C).", "Together these used 17 vCPU-minutes and 4 s of an H100."]}}